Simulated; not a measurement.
{"formula": "Y5Si3H", "space_group": "P6_3/mcm", "property": "electric field gradients and quadrupole couplings", "method": {"name": "r²SCAN", "program": "dft", "known_error": "In our tests on 74 crystals, 83 quadrupole couplings of various elements lay typically 10% from the measured ones, and within 25% four times in five, though small ones can be far off."}, "notes": ["The gradients are for atoms at rest. Vzz is the tensor's principal value of largest size. A coupling is the size of eQVzz/h, for the isotope's tabulated quadrupole moment Q (Stone, IAEA, INDC(NDS)-0833, 2021). A site's number counts its element's sites in the structure's order.", "Our tests had no ²H."], "caution": "Some of these results are doubtful; see the notes after them.", "values": {"sites": {"Y1": {"Vzz_1e21_V_per_m2": 2.83, "asymmetry": 0.0}, "Y2": {"Vzz_1e21_V_per_m2": -10.2, "asymmetry": 0.04}, "Si": {"Vzz_1e21_V_per_m2": 2.78, "asymmetry": 0.12}, "H": {"Vzz_1e21_V_per_m2": 0.07, "asymmetry": 0.0, "Vzz_axis": "along c", "isotope": "2H", "quadrupole_coupling_size_MHz": 0.0048, "highest_NQR_line_MHz": 0.0036}}}, "structure": {"cell": {"a": 8.472, "c": 6.263}, "sites": [["Y", "4d", "1/3", "2/3", 0], ["Y", "6g", 0.2509, 0, 0.25], ["Si", "6g", 0.6128, 0, 0.25], ["H", "2b", 0, 0, 0]], "relaxed_in": "r²SCAN", "starting_structure": "a calculated one from the Materials Project"}, "ground_state": {"method": "r²SCAN", "program": "dft", "energy_above_hull_meV_per_atom": 6, "magnetic_order": "none"}, "notes_on_the_results": {"notes": ["At Y1, Y2 and Si, a coarser mesh of k-points may change the gradient by up to a quarter, or by 0.04 × 10²¹ V/m² where it is small."]}, "run_times": {"this_property": ["r²SCAN single point with electric field gradients (18 atoms, 640 k-points): 11 s on 16 vCPUs (AMD EPYC).", "r²SCAN single point with electric field gradients (18 atoms, 288 k-points): 17 s on 4 vCPUs (AMD EPYC).", "Together these used 4.1 vCPU-minutes."]}}